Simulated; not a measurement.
{"formula": "Al7BN8", "space_group": "Cm", "property": "a dopant's or impurity's charge states, levels and formation energy", "of": {"defect": "Ni on Al's site", "site": ["Al", "4b", 0.3422, 0.2447, 0.1726]}, "series": ["Guests on Al's site in Al7BN8 (Cm)", "Ni on Al's site in different crystals"], "results": {"r²SCAN": {"method": {"name": "r²SCAN supercell at one k-point, searched from several starting structures in PBEsol, corrected for its size, and set against HSE06's band edges, with the energies of the states that are stable or nearly so from a larger supercell of 240 atoms", "program": "VASP 6.6.1 for the supercells and the alignment of the band edges, and our DFT code for the host's permittivities, gap in HSE06 and competing phases, with our own scripts for the search, the relaxations and the size correction", "known_error": "As it's run here, against 45 measured levels of 3d metals on a site (19 in Si or Ge), this method was 0.21 eV off on average, or 17% of the gap (101% at worst), and mostly too high, where guessing mid-gap is 24% off. Any that it didn't find in the gap (8) count as at its edge. That missed our pass mark, since it often mistook the change from one guest to another. As it's run here, 30 levels of 3d metals were 0.19 eV from measured ones on average, or 22% of their mean depth, and mostly too high. Any that it didn't find in the gap (1) count as at its edge. The tests of the method as it's run here weren't blind: the calculation, and our rules for which values count, were refined after results on those cases had been seen, though nothing was fitted to them. With earlier builds and no larger supercell, a blind test passed our mark on 28 levels of Ti to Cu, nearly all in tetrahedral semiconductors, whose depths were 0.18 eV from measured ones on average (21% of the mean depth), though both in gaps of over 3.5 eV were 0.8 eV too high. Formation energies were checked only for 8 interstitial 3d metals in Si, and were 0.43 eV (16%) from measured ones on average, and mostly too low.", "formation_energies": "They are VASP's, all lowered by 0.11 eV, which is our DFT code's difference from it on single points at a charge of −1, each with its own elements. That is because VASP's PAW files here are lighter."}, "values": {"host_band_gap_in_HSE06_eV": 5.08, "stable_charges": [3, 2, 0, -1, -2, -3], "further_charges_may_be_stable": true, "transition_levels": [{"charges": "+3/+2", "above_valence_band_eV": 0.64, "below_conduction_band_eV": 4.45}, {"charges": "+2/0", "above_valence_band_eV": 0.95, "below_conduction_band_eV": 4.14}, {"charges": "0/-1", "above_valence_band_eV": 2.3, "below_conduction_band_eV": 2.79}, {"charges": "-1/-2", "above_valence_band_eV": 3.96, "below_conduction_band_eV": 1.12}, {"charges": "-2/-3", "above_valence_band_eV": 4.76, "below_conduction_band_eV": 0.33}], "formation_energy_with_fermi_level_at_valence_band_top_eV": {"+3": -0.04, "+2": 0.6, "+1": 1.67, "0": 2.5, "-1": 4.8, "-2": 8.76, "-3": 13.52}, "formation_energy_with_fermi_level_in_mid_gap_eV": 2.25, "growth_for_these_energies": {"favours_the_defect": "most", "chemical_potentials_from_elements_at_0_K_eV": {"Ni": 0.0, "Al": -2.23}, "in_equilibrium_with": ["the phases into which the crystal would decompose, in its place", "N₂ gas at 1000 K and 1 bar", "elemental Ni", "solid AlN from the Materials Project"]}, "unpaired_electrons": {"+3": 2, "+2": null, "0": 3, "-1": 2, "-2": 1, "-3": 0}, "capture_of_a_carrier": {"charge_before": 0, "captures": "electron", "zero_phonon_line_eV": 2.79, "relaxation_energy_eV": 0.76, "mean_phonon_energy_meV": 81, "huang_rhys_factor": null, "classical_barrier_to_nonradiative_capture_eV": 1.35, "emission_peak_if_radiative_eV": 2.03, "emission_width_at_300_K_eV": 0.61}}, "bader_charges": {"method": "Bader's partition of r²SCAN's density in our DFT code, on VASP's structures and spins, in units of e. They are usually much smaller than formal charges.", "by_the_cell's_charge": {"+3": {"guest": 1.1, "atom_that_it_replaces": 2.5, "nearest_neighbours": [{"element": "N", "count": 4, "mean_charge": -1.59, "in_the_perfect_crystal": -2.45}]}, "+2": {"guest": 0.95, "atom_that_it_replaces": 2.5, "nearest_neighbours": [{"element": "N", "count": 4, "mean_charge": -1.72, "in_the_perfect_crystal": -2.45}]}, "0": {"guest": 1.15, "atom_that_it_replaces": 2.5, "nearest_neighbours": [{"element": "N", "count": 4, "mean_charge": -2.14, "in_the_perfect_crystal": -2.45}]}, "−1": {"guest": 0.98, "atom_that_it_replaces": 2.5, "nearest_neighbours": [{"element": "N", "count": 4, "mean_charge": -2.28, "in_the_perfect_crystal": -2.45}]}, "−2": {"guest": 0.52, "atom_that_it_replaces": 2.5, "nearest_neighbours": [{"element": "N", "count": 4, "mean_charge": -2.34, "in_the_perfect_crystal": -2.45}]}, "−3": {"atom_that_it_replaces": 2.5, "nearest_neighbours": [{"element": "N", "count": 4, "mean_charge": -2.35, "in_the_perfect_crystal": -2.45}]}}}, "second_code": {"method": "Our DFT code repeated the stable states in r²SCAN as single points on VASP's structures and spins, with its own PAW files and its own energies of the elements. It then searched each for a lower electronic state, with the spin free and the atoms held. The structures, the band edges, any change in a larger supercell and any hydrogen-like estimate are taken from the first calculation, so those aren't checked.", "levels_above_valence_band": {"(+3/+2)": {"VASP_eV": 0.64, "dft_eV": 0.66, "difference_as_percent_of_the_gap": 0.5}, "(+2/0)": {"VASP_eV": 0.95, "dft_eV": 0.95, "difference_as_percent_of_the_gap": 0.1}, "(0/−1)": {"VASP_eV": 2.3, "dft_eV": 2.28, "difference_as_percent_of_the_gap": -0.3}, "(−1/−2)": {"VASP_eV": 3.96, "dft_eV": 3.98, "difference_as_percent_of_the_gap": 0.3}, "(−2/−3)": {"VASP_eV": 4.76, "dft_eV": 4.79, "difference_as_percent_of_the_gap": 0.5}}, "formation_energy_from_the_elements_in_mid_gap": {"VASP_eV": 4.59, "dft_eV": 4.48, "difference_as_percent": -2.4}, "search_by_charge": {"+3": "It found no state more than 0.05 eV lower.", "+2": "It found no state more than 0.05 eV lower.", "0": "It found no state more than 0.05 eV lower.", "−1": "It found no state more than 0.05 eV lower.", "−2": "It found no state more than 0.05 eV lower.", "−3": "It found no state more than 0.05 eV lower."}}, "g0w0": {"method": "Our DFT code ran G₀W₀ from r²SCAN, without spin–orbit coupling, on the host's own cell, with a k-mesh of 3×3×3, and on the defect's closed shells, with the supercell's 96 sites and one k-point. A closed shell's quasiparticle gives the level with the atoms held, and our own code corrects that for the cell's size, taking its charge as a point. VASP's energy of the relaxation that follows is added where an electron leaves, and subtracted where one arrives. A level that takes several electrons at once is the mean of its steps. These levels weren't converged in the cell's size or checked against measurements, and a d or f level can depend strongly on the functional from which G₀W₀ starts.", "host's_gap_eV": 5.84, "levels": {"(−2/−3)": {"r²SCAN's_level_as_percent_of_HSE06's_gap": 94, "G₀W₀'s_level_above_its_valence_band_eV": 5.21, "as_percent_of_its_gap": 89, "steps": [{"from_charge": -3, "to_charge": -2, "G₀W₀'s_level_with_the_atoms_held_eV": 4.05, "r²SCAN's_relaxation_energy_eV": 1.15, "change_in_a_larger_supercell_eV": 0.01}]}}}}, "HSE06": {"method": {"name": "HSE06 supercell at one k-point, with the atoms relaxed from where r²SCAN left them after a search in PBEsol, and also from where the other hybrid did, and corrected for its size, with r²SCAN's changes of energy in a larger supercell of 240 atoms", "program": "Our DFT code, after the semilocal runs in VASP 6.6.1, with our own scripts for the search, the relaxations and the size correction", "known_error": "As it's run here, against 45 measured levels of 3d metals on a site (19 in Si or Ge), this method was 0.18 eV off on average, or 16% of the gap (101% at worst), where guessing mid-gap is 24% off. Any that it didn't find in the gap (7) count as at its edge. That missed our pass mark, since it often mistook the change from one guest to another. As it's run here, 30 levels of 3d metals were 0.18 eV from measured ones on average, or 21% of their mean depth. Any that it didn't find in the gap (5) count as at its edge. The tests of the method as it's run here weren't blind: the calculation, and our rules for which values count, were refined after results on those cases had been seen, though nothing was fitted to them."}, "values": {"host_band_gap_eV": 5.04, "stable_charges": [3, 2, 0, -1, -2, -3], "transition_levels": [{"charges": "+3/+2", "above_valence_band_eV": 0.26, "below_conduction_band_eV": 4.79}, {"charges": "+2/0", "above_valence_band_eV": 1.03, "below_conduction_band_eV": 4.01}, {"charges": "0/-1", "above_valence_band_eV": 1.84, "below_conduction_band_eV": 3.21}, {"charges": "-1/-2", "above_valence_band_eV": 3.98, "below_conduction_band_eV": 1.07}, {"charges": "-2/-3", "above_valence_band_eV": 5.04, "below_conduction_band_eV": 0.01}], "capture_of_a_carrier": {"charge_before": 0, "captures": "electron", "zero_phonon_line_eV": 3.21, "relaxation_energy_eV": 0.81, "mean_phonon_energy_meV": 85, "huang_rhys_factor": null, "classical_barrier_to_nonradiative_capture_eV": 1.76, "emission_peak_if_radiative_eV": 2.39, "emission_width_at_300_K_eV": 0.64}}}, "DD-RSH-CAM": {"method": {"name": "DD-RSH-CAM supercell at one k-point, with the atoms relaxed from where r²SCAN left them after a search in PBEsol, and also from where the other hybrid did, and corrected for its size, with r²SCAN's changes of energy in a larger supercell of 240 atoms", "program": "Our DFT code, after the semilocal runs in VASP 6.6.1, with our own scripts for the search, the relaxations and the size correction", "known_error": "As it's run here, against 42 measured levels of 3d metals on a site (19 in Si or Ge), this method was 0.23 eV off on average, or 19% of the gap (89% at worst), where guessing mid-gap is 24% off. Any that it didn't find in the gap (7) count as at its edge. That missed our pass mark, since it often mistook the change from one guest to another. It gave no value for 3 more. As it's run here, 27 levels of 3d metals were 0.44 eV from measured ones on average, or 51% of their mean depth. We count that as a miss. Any that it didn't find in the gap (7) count as at its edge. It gave no value for 3 more, which may be the harder ones. The tests of the method as it's run here weren't blind: the calculation, and our rules for which values count, were refined after results on those cases had been seen, though nothing was fitted to them."}, "values": {"host_band_gap_eV": 5.89, "stable_charges": [3, 2, 0, -1, -2], "transition_levels": [{"charges": "+3/+2", "above_valence_band_eV": 0.13, "below_conduction_band_eV": 5.76}, {"charges": "+2/0", "above_valence_band_eV": 1.73, "below_conduction_band_eV": 4.16}, {"charges": "0/-1", "above_valence_band_eV": 1.89, "below_conduction_band_eV": 4.0}, {"charges": "-1/-2", "above_valence_band_eV": 5.32, "below_conduction_band_eV": 0.57}], "capture_of_a_carrier": {"charge_before": 0, "captures": "electron", "zero_phonon_line_eV": 4.0, "relaxation_energy_eV": 1.05, "mean_phonon_energy_meV": 83, "huang_rhys_factor": 12.8, "classical_barrier_to_nonradiative_capture_eV": 2.06, "emission_peak_if_radiative_eV": 2.95, "emission_width_at_300_K_eV": 0.72}}}}, "formation_energy_from_the_elements_in_mid_gap": {"about": "The guest comes from its element at 0 K, and any atom that it replaces returns to its own, so no compound limits their chemical potentials. The Fermi level is in the middle of HSE06's gap, and each method has its own lowest charge there. The elements have r²SCAN's structures and magnetic orders in each method, but for weak moments and moves worth under 0.05 eV, and any change that r²SCAN found in a larger supercell is added in each. Unless it's noted otherwise, the r²SCAN and rev-vdW-DF2 values are VASP's, shifted by our DFT code's difference from it on single points in r²SCAN. The HSE06 value comes from the same code and supercells as its levels, with no dispersion forces. The rev-vdW-DF2 value comes from single points in VASP on r²SCAN's structures and spins, at each charge within 0.5 eV of the lowest in r²SCAN. HSE06's and rev-vdW-DF2's formation energies haven't been checked against measurements. HSE06's value rests on elemental Ni, and a hybrid is poorly suited to a magnetic metal.", "r²SCAN": {"program": "VASP, shifted towards our DFT code", "charge": -1, "energy_eV": 4.48}, "HSE06": {"program": "our DFT code", "charge": -1, "energy_eV": 3.7, "by_charge_with_fermi_level_at_valence_band_top_eV": {"+3": 2.07, "+2": 2.33, "0": 4.39, "−1": 6.22, "−2": 10.2, "−3": 15.24}}, "rev-vdW-DF2": {"program": "VASP, shifted towards our DFT code", "charge": -1, "energy_eV": 4.92}, "agreement": {"on_the_sign": "they agree", "spread_eV": 1.22, "spread_as_percent_of_the_mean_size": 28}}, "explaining_quantities": {"about": "These are for the first supercell, and the charges that came out stable, except those whose energy is only an estimate. Each functional relaxes from the last one's structure, and stops once it's predicted to gain under 8 meV more (16 in r²SCAN, after its first step), so distances may be a few hundredths of an Å off its own minimum, or still the last one's. One k-point can split bonds that should be equal, by as much as 6% for a soft centre in a narrow gap, and so a splitting of that size doesn't show a real distortion. A guest's move off its site may be false too. Orbitals are Kohn–Sham ones at the supercell's one k-point, which misses the band edges, and count from that functional's own valence-band top with no correction for the cell's charge, so they aren't transition levels. The nearest atoms needn't all be bonded.", "host_band_edges_on_r²SCAN's_structure_with_the_mean_potentials_aligned": {"r²SCAN": {"valence_band_top_eV": 0.0, "conduction_band_bottom_eV": 4.35}, "HSE06": {"valence_band_top_eV": -0.65, "conduction_band_bottom_eV": 4.43}}, "host_static_permittivity_in_r²SCAN_principal_values": [8.9, 9.5, 9.6], "r²SCAN": {"moments_and_shares": "within VASP's atomic spheres", "nearest_atoms_of_the_replaced_atom_Å": {"N": [1.85, 1.88, 1.93, 1.93]}, "by_charge": {"+3": {"nearest_atoms_Å": {"N": [1.82, 1.86, 1.87, 1.89]}, "largest_move_of_a_host_atom_Å": 1.15, "the_cell's_moment_μB": 2, "moment_on_the_guest_μB": 1.28, "highest_filled_orbital": {"eV": -0.19, "percent_on_the_guest": 25}, "lowest_empty_orbital": {"eV": 0.86, "percent_on_the_guest": 72}}, "+2": {"is_settled": false, "nearest_atoms_Å": {"N": [1.86, 1.89, 1.9, 1.93]}, "guest_off_its_site_Å": 0.22, "largest_move_of_a_host_atom_Å": 1.16, "the_cell's_moment_μB": 1, "moment_on_the_guest_μB": 0.93, "highest_filled_orbital": {"eV": 0.73, "percent_on_the_guest": 69}, "lowest_empty_orbital": {"eV": 1.69, "percent_on_the_guest": 40}}, "0": {"nearest_atoms_Å": {"N": [1.9, 1.93, 1.99, 2.0]}, "guest_off_its_site_Å": 0.01, "largest_move_of_a_host_atom_Å": 0.08, "the_cell's_moment_μB": 3, "moment_on_the_guest_μB": 1.75, "highest_filled_orbital": {"eV": 0.29, "percent_on_the_guest": 33}, "lowest_empty_orbital": {"eV": 1.65, "percent_on_the_guest": 70}}, "-1": {"nearest_atoms_Å": {"N": [1.98, 1.99, 2.01, 2.06]}, "guest_off_its_site_Å": 0.11, "largest_move_of_a_host_atom_Å": 0.55, "the_cell's_moment_μB": 2, "moment_on_the_guest_μB": 1.5, "highest_filled_orbital": {"eV": 1.17, "percent_on_the_guest": 67}, "lowest_empty_orbital": {"eV": 2.81, "percent_on_the_guest": 82}}, "-2": {"nearest_atoms_Å": {"N": [2.0, 2.05, 2.06, 2.18]}, "guest_off_its_site_Å": 0.3, "largest_move_of_a_host_atom_Å": 0.59, "the_cell's_moment_μB": 1, "moment_on_the_guest_μB": 0.96, "highest_filled_orbital": {"eV": 2.54, "percent_on_the_guest": 76}, "lowest_empty_orbital": {"eV": 3.79, "percent_on_the_guest": 86}}, "-3": {"nearest_atoms_Å": {"N": [1.96, 1.99, 2.35, 2.36]}, "guest_off_its_site_Å": 0.6, "largest_move_of_a_host_atom_Å": 0.57, "the_cell's_moment_μB": 0, "highest_filled_orbital": {"eV": 2.62, "percent_on_the_guest": 82}, "lowest_empty_orbital": {"eV": 4.94, "percent_on_the_guest": 43}}}}, "HSE06": {"moments_and_shares": "Hirshfeld's and Voronoi's, in our DFT code", "nearest_atoms_of_the_replaced_atom_Å": {"N": [1.85, 1.88, 1.93, 1.93]}, "by_charge": {"+3": {"nearest_atoms_Å": {"N": [1.81, 1.84, 1.88, 1.89]}, "guest_off_its_site_Å": 0.16, "largest_move_of_a_host_atom_Å": 1.17, "the_cell's_moment_μB": 2, "moment_on_the_guest_μB": 1.5, "highest_filled_orbital": {"eV": -0.3, "percent_on_the_guest": 1}, "lowest_empty_orbital": {"eV": 1.96, "percent_on_the_guest": 18}}, "+2": {"nearest_atoms_Å": {"N": [1.87, 1.91, 1.91, 1.92]}, "guest_off_its_site_Å": 0.21, "largest_move_of_a_host_atom_Å": 1.17, "the_cell's_moment_μB": 1, "moment_on_the_guest_μB": 1.23, "highest_filled_orbital": {"eV": 0.21, "percent_on_the_guest": 34}, "lowest_empty_orbital": {"eV": 2.58, "percent_on_the_guest": 20}}, "0": {"nearest_atoms_Å": {"N": [1.88, 1.92, 1.98, 1.98]}, "guest_off_its_site_Å": 0.01, "largest_move_of_a_host_atom_Å": 0.06, "the_cell's_moment_μB": 3, "moment_on_the_guest_μB": 1.94, "highest_filled_orbital": {"eV": 0.03, "percent_on_the_guest": 9}, "lowest_empty_orbital": {"eV": 2.87, "percent_on_the_guest": 63}}, "-1": {"nearest_atoms_Å": {"N": [1.96, 2.0, 2.01, 2.07]}, "guest_off_its_site_Å": 0.09, "largest_move_of_a_host_atom_Å": 0.56, "the_cell's_moment_μB": 2, "moment_on_the_guest_μB": 1.64, "highest_filled_orbital": {"eV": 0.66, "percent_on_the_guest": 24}, "lowest_empty_orbital": {"eV": 4.28, "percent_on_the_guest": 64}}, "-2": {"nearest_atoms_Å": {"N": [2.02, 2.07, 2.07, 2.17]}, "guest_off_its_site_Å": 0.26, "largest_move_of_a_host_atom_Å": 0.61, "the_cell's_moment_μB": 1, "moment_on_the_guest_μB": 0.98, "highest_filled_orbital": {"eV": 2.47, "percent_on_the_guest": 62}, "lowest_empty_orbital": {"eV": 5.57, "percent_on_the_guest": 30}}, "-3": {"nearest_atoms_Å": {"N": [1.94, 1.97, 2.37, 2.4]}, "guest_off_its_site_Å": 0.61, "largest_move_of_a_host_atom_Å": 0.58, "the_cell's_moment_μB": 0, "highest_filled_orbital": {"eV": 2.44, "percent_on_the_guest": 49}, "lowest_empty_orbital": {"eV": 5.83, "percent_on_the_guest": 9}}}}, "DD-RSH-CAM": {"moments_and_shares": "Hirshfeld's and Voronoi's, in our DFT code", "nearest_atoms_of_the_replaced_atom_Å": {"N": [1.85, 1.88, 1.93, 1.93]}, "by_charge": {"+3": {"nearest_atoms_Å": {"N": [1.81, 1.85, 1.92, 1.92]}, "guest_off_its_site_Å": 0.15, "largest_move_of_a_host_atom_Å": 1.18, "the_cell's_moment_μB": 2, "moment_on_the_guest_μB": 2.0, "highest_filled_orbital": {"eV": -0.34, "percent_on_the_guest": 0}, "lowest_empty_orbital": {"eV": 2.95, "percent_on_the_guest": 10}}, "+2": {"nearest_atoms_Å": {"N": [1.92, 1.93, 1.96, 1.99]}, "guest_off_its_site_Å": 0.23, "largest_move_of_a_host_atom_Å": 1.19, "the_cell's_moment_μB": 1, "moment_on_the_guest_μB": 1.68, "highest_filled_orbital": {"eV": -0.12, "percent_on_the_guest": 10}, "lowest_empty_orbital": {"eV": 3.66, "percent_on_the_guest": 11}}, "0": {"nearest_atoms_Å": {"N": [1.88, 1.92, 1.97, 1.97]}, "guest_off_its_site_Å": 0.01, "largest_move_of_a_host_atom_Å": 0.05, "the_cell's_moment_μB": 3, "moment_on_the_guest_μB": 2.28, "highest_filled_orbital": {"eV": -0.11, "percent_on_the_guest": 1}, "lowest_empty_orbital": {"eV": 4.56, "percent_on_the_guest": 62}}, "-1": {"nearest_atoms_Å": {"N": [1.98, 2.03, 2.03, 2.09]}, "guest_off_its_site_Å": 0.09, "largest_move_of_a_host_atom_Å": 0.57, "the_cell's_moment_μB": 2, "moment_on_the_guest_μB": 1.82, "highest_filled_orbital": {"eV": 0.5, "percent_on_the_guest": 3}, "lowest_empty_orbital": {"eV": 6.26, "percent_on_the_guest": 26}}, "-2": {"nearest_atoms_Å": {"N": [2.02, 2.08, 2.09, 2.11]}, "guest_off_its_site_Å": 0.26, "largest_move_of_a_host_atom_Å": 0.62, "the_cell's_moment_μB": 1, "moment_on_the_guest_μB": 1.5, "highest_filled_orbital": {"eV": 3.4, "percent_on_the_guest": 32}, "lowest_empty_orbital": {"eV": 6.47, "percent_on_the_guest": 8}}}}}, "structure": {"host": {"relaxed_in": "r²SCAN", "relaxed_by": "our DFT code", "cell": {"a": 9.766, "b": 6.092, "c": 7.183, "beta": 132.7}, "sites": [["Al", "2a", 0, 0, 0], ["Al", "2a", 0.0951, 0, 0.6771], ["Al", "2a", 0.5158, 0, 0.004], ["Al", "4b", 0.2637, 0.2519, 0.5113], ["Al", "4b", 0.3422, 0.2447, 0.1726], ["B", "2a", 0.5887, 0, 0.6741], ["N", "2a", 0.3234, 0, 0.0039], ["N", "2a", 0.4203, 0, 0.671], ["N", "2a", 0.7938, 0, 0.9766], ["N", "2a", 0.9055, 0, 0.6749], ["N", "4b", 0.0727, 0.2707, 0.5221], ["N", "4b", 0.1504, 0.2458, 0.1743]], "starting_structure": "an ordered model of a disordered alloy, made by putting other elements into a structure from the Materials Project or the Crystallography Open Database and relaxing it with the learned potential PET-OMat"}, "defect_in_r²SCAN": {"supercell_vectors_Å": [[9.766, 0.0, 0.005], [4.883, -9.137, 0.003], [-0.018, 0.0, -10.558]], "the_16_nearest_atoms_from_the_guest_by_charge_Å": {"+3": [["N", 0.77, -1.38, -0.91], ["N", -1.85, 0.13, -0.01], ["N", 0.93, 1.62, 0.06], ["N", 1.01, 0.97, 1.27], ["Al", 0.09, -2.88, 0.02], ["Al", -2.3, 0.17, 1.82], ["Al", -2.41, -1.41, -0.95], ["Al", -2.23, 1.72, -0.93], ["Al", 0.08, -1.34, -2.65], ["Al", 2.69, -1.35, -0.9], ["Al", 2.68, 1.66, -0.81], ["N", 3.28, 0.14, -0.03], ["Al", 0.1, 1.94, 2.66], ["Al", 2.8, 0.27, 1.72], ["N", -1.52, -1.39, 2.65], ["N", -1.78, -2.86, 0.01]], "+2, not settled": [["N", 1.06, 1.53, -0.01], ["N", -1.89, 0.03, -0.07], ["N", 1.16, 0.88, 1.22], ["N", 0.89, -1.43, -0.95], ["Al", -2.21, 0.09, 1.75], ["Al", -2.15, 1.62, -0.99], ["Al", 0.21, -2.91, -0.06], ["Al", -2.31, -1.5, -1.01], ["Al", 0.2, -1.42, -2.65], ["Al", 0.23, 1.84, 2.58], ["Al", 2.76, -1.43, -0.94], ["Al", 0.21, 3.27, 0.12], ["Al", 2.8, 1.57, -0.85], ["N", -1.42, -1.48, 2.6], ["Al", 2.92, 0.19, 1.65], ["B", 0.02, -1.87, 2.82]], "0": [["N", 0.66, -1.52, -0.92], ["N", -1.93, 0.01, 0.0], ["N", 0.56, -0.12, 1.91], ["N", 0.49, 1.6, -1.1], ["Al", -2.36, 1.56, -0.91], ["Al", -0.01, -2.98, 0.0], ["Al", 2.38, 1.55, -0.93], ["N", 3.0, 0.06, 0.0], ["Al", -2.42, 0.04, 1.79], ["Al", 0.0, -1.49, -2.63], ["B", -0.03, -1.49, 2.65], ["Al", 2.47, 0.01, 1.78], ["Al", -2.5, -1.5, -0.93], ["B", -0.04, 1.56, -2.65], ["Al", 2.53, -1.49, -0.9], ["Al", 0.01, 1.55, 2.66]], "-1": [["N", 0.63, -1.58, -1.01], ["N", 0.53, -0.2, 1.91], ["N", -2.01, -0.03, -0.08], ["N", 0.45, 1.57, -1.26], ["B", -0.2, 1.17, -2.53], ["N", 2.95, 0.03, -0.09], ["Al", 2.42, -0.04, 1.7], ["Al", 2.34, 1.52, -1.05], ["Al", -2.45, -0.01, 1.69], ["Al", -0.02, 1.5, 2.58], ["Al", -0.03, -3.0, -0.08], ["B", -0.06, -1.52, 2.59], ["Al", -2.44, 1.5, -0.96], ["Al", 2.47, -1.53, -0.99], ["Al", -0.04, 3.08, -0.16], ["Al", -2.53, -1.52, -1.0]], "-2": [["N", 0.54, -0.43, 1.88], ["N", 0.47, 1.41, -1.41], ["N", -2.04, -0.22, -0.16], ["N", 0.63, -1.78, -1.1], ["Al", -0.02, 1.28, 2.41], ["B", -0.2, 0.95, -2.63], ["Al", -0.04, 2.8, -0.2], ["Al", 2.32, 1.31, -1.12], ["Al", 2.4, -0.24, 1.62], ["Al", -2.44, -0.2, 1.61], ["Al", -2.43, 1.3, -1.04], ["N", 2.96, -0.17, -0.17], ["B", -0.05, -1.73, 2.51], ["Al", -0.03, -3.17, -0.16], ["Al", 2.45, -1.72, -1.06], ["Al", -2.52, -1.71, -1.07]], "-3": [["N", 0.34, -0.69, 1.8], ["N", 0.26, 1.18, -1.57], ["N", -2.29, -0.48, -0.28], ["N", 0.46, -1.98, -1.19], ["Al", -0.19, 1.07, 2.23], ["Al", -0.21, 2.52, -0.27], ["Al", 2.09, 1.01, -1.15], ["Al", 2.17, -0.44, 1.43], ["B", -0.4, 0.72, -2.77], ["N", 2.9, -0.46, -0.3], ["Al", -2.59, 1.06, -1.15], ["Al", -2.6, -0.43, 1.49], ["B", -0.26, -1.97, 2.4], ["Al", 2.28, -1.96, -1.17], ["N", 0.31, 2.85, 1.59], ["N", -2.05, 1.1, 2.37]]}}}, "notes": {"on all the methods": ["Charges from +3 to −3 were calculated, in a supercell of 96 atoms whose images lie 9.8 Å apart. There, at one mean-value k-point, away from Γ, VASP relaxed 226 defect structures with PBEsol, and then, with r²SCAN, the best at each charge that the defect held. A relaxation stops, often at its first step in the second functional, once it is predicted to gain under 4 meV more in the first or 8 meV in the second (16 after its first step), and that gain is counted. One that runs out of steps may have up to 50 meV left. The size correction (after Kumagai and Oba) uses a static permittivity of 8.9 to 9.6 by axis. Of the structures in PBEsol, 52 began from random distortions on the reported site, at charges of +3, +2, +1, 0, −1, −2 and −3, and eleven of these came to no usable end. Where PBEsol left other forms near the best there, the lowest few were relaxed in r²SCAN too. Last, eight in PBEsol began from the best structure of a nearby charge. That stage, with its finds carried to nearby charges, lowered the first supercell's own state by 0.13 eV at −1, 0.27 eV at −2 and 0.29 eV at −3. Each of three sites of Al had its own search through the charges. The numbers here are for the site Al5, on which the defect costs least in r²SCAN, to within 0.05 eV, at a charge of 0. Of the five sites that Al has, only three were calculated.", "The levels on the other sites are only for information, and are from r²SCAN's energies in the first supercell, counted from HSE06's valence-band top.", "Only the nearest neighbours are listed, so longer bonds may be left out.", "An element's sites are numbered in the order in which the structure lists them.", "Every value leaves out spin–orbit coupling, which in r²SCAN hardly changes the host's gap.", "The host was relaxed with its symmetry kept. On a coarser k-mesh that both codes took, VASP's gap with the supercell's PAW files differs from our DFT code's in HSE06 by −0.005 eV (−0.1%), and in DD-RSH-CAM by −0.019 eV (−0.3%).", "DD-RSH-CAM's share of exact exchange comes from the electronic permittivity in r²SCAN, and wasn't made self-consistent. Fitted to the screening in the random-phase approximation on r²SCAN's bands, its inverse range is 1.45 Å⁻¹.", "The search can still miss a lower structure. In 91 settled defects of a random sample, twelve further random starting structures at each charge that they held lowered the least energy at some Fermi level by over 0.1 eV in 11, in r²SCAN's first supercell. The median of those falls was 0.4 eV (17% of the gap), and the largest 1.9 eV. Counting unstable charges too, 27 of 424 states fell by over 0.1 eV. This record's values include no such further random structures.", "At a charge of −1, −2 and −3, the stage with random starts replaced the search's earlier state, for a gain of under 0.5 eV. That earlier state didn't go on to any larger supercell or hybrid, where it could be the lower. ", "To scale any error here, 0.1 eV is 2% of this crystal's gap in HSE06. The tests and other runs of ours that the methods' notes cite mostly used earlier builds of the programs."], "on r²SCAN": ["Aligned by the mean electrostatic potential, HSE06's valence-band top lies 0.65 eV below r²SCAN's, and its conduction-band bottom 0.08 eV above r²SCAN's, whose gap is 4.35 eV with the supercell's settings. Unless it is said below, a deep level stays put while those edges move, so its depth changes by that edge's shift.", "With r²SCAN, VASP also relaxed the states that are stable or nearly so in a larger supercell, of 240 atoms whose images lie 14.4 Å apart, and corrected them likewise. That changed their energies by −0.01 eV at +3, +0.07 eV at +2, −0.02 eV at +1, −0.01 eV at 0, +0.06 eV at −1, +0.04 eV at −2 and +0.05 eV at −3. The results include those changes, while the structures and the relaxation that follows a capture are the first cell's. Any other charge takes the change of the nearest one that was repeated. Counting from the valence-band top, the first cell alone gave (+3/+2) at 0.56 eV; (+2/0) at 0.99 eV; (0/−1) at 2.23 eV; (−1/−2) at 3.98 eV; (−2/−3) at 4.75 eV.", "The level (+2/0) takes more than one electron at once (negative U), and there the charge +1 lies 0.12 eV higher.", "At a charge of −1, with two unpaired electrons and 83% of the atoms' spin on one Ni, it has 4 N at 1.98 to 2.06 Å, where Al had 4 N at 1.85 to 1.93 Å. At a charge of −2, with one unpaired electron and 88% of the atoms' spin on one Ni, it has 4 N at 2.00 to 2.18 Å, where Al had 4 N at 1.85 to 1.93 Å, and lies 0.3 Å off the site. At a charge of 0, with three unpaired electrons and 67% of the atoms' spin on one Ni, it has 4 N at 1.90 to 2.00 Å, where Al had 4 N at 1.85 to 1.93 Å. At a charge of −3, it has 4 N at 1.96 to 2.36 Å, where Al had 4 N at 1.85 to 1.93 Å, and lies 0.6 Å off the site. At a charge of +2, with one unpaired electron and 75% of the atoms' spin on one Ni, it has 4 N at 1.86 to 1.93 Å, where Al had 4 N at 1.85 to 1.93 Å, and 2 N atoms have moved 1.1 to 1.2 Å off their sites, and two N have formed a bond of 1.39 Å.", "These energies put the crystal 135 meV per atom above its competing phases of other formulas, so it is taken as level with them, which narrows the chemical potentials' range or fixes them.", "At a charge of 0 the defect can capture an electron from the conduction-band bottom, which frees 2.79 eV. The atoms then move, by 3.1 amu^½ Å in mass-weighted distance, and give 0.76 eV to phonons, so the emission peaks at 2.03 eV. Of that relaxation, 0.31 eV is the correction for the cell's size, mostly for the ions' polarisation beyond it. The motion and its forces are only those within the cell. By the forces that set off that motion, the phonons' mean energy is 81 meV. That makes the band 0.59 eV wide at half its height in the cold, and 0.61 eV at 300 K. The two states' parabolas cross 1.3 eV up, which is the classical barrier to capture without light. Any error in HSE06's gap passes into these energies. Stiff modes rule the phonons' mean energy, and far softer ones the atoms' motion, so that Huang–Rhys factor can't be trusted. This isn't the light of a transition within Ni's own d or f shells, which wasn't calculated. The electron is taken from its band's edge, though by this method it first traps itself in this crystal, by perhaps 0.32 eV, which would lower the zero-phonon line by as much. In our tests of an earlier version of this method in GaN, emission peaks were 0.15 to 0.9 eV too low, or 4 to 26% of its gap.", "Where Ni has a partly filled d or f shell, its levels are less sure, since r²SCAN misplaces such a shell. The spin isn't settled, since in the first supercell, with three unpaired electrons the charge of +2 lies only about 0.10 eV higher than with one.", "N₂ is taken as no richer than at 1000 K and 1 bar, and all else is at 0 K. With the Fermi level less than 0.01 eV above the valence-band top, or less than 0.71 eV below the conduction-band bottom, its energy is below zero, so it would form until it had pushed the Fermi level back. No growth is in equilibrium with so unstable a crystal. ", "The size correction reaches 1.7 eV in the first supercell, so the energy at a charge of +3 and −3 is less sure. The level (+3/+2) lies inside r²SCAN's own valence band, and would leave the gap if it moved with that edge to HSE06's. By this method, the last electron at a charge of −3 is bound hardly more deeply, if at all, than one that traps itself in the perfect crystal, which gains perhaps 0.32 eV with its self-interaction avoided. So it may belong or pass to the host, and that charge may not be stable. Its structure at a charge of +3 isn't described here, and may differ by bonds that are broken or made. HSE06 often makes so wide a gap too narrow, by a few tenths of an eV or, in the widest, by over 2 eV, so levels may lie further from one edge or both than is given, and one just inside the true gap may be missed. The edges' error also passes into the formation energies of charged states, and of those with a shallow or localised carrier.", "The chemical potentials rest on energies at 0 K in r²SCAN, by our DFT code, of the elements, the host and any competing phases, each relaxed within its symmetry and searched for lower magnetic states in small cells. Those phases were picked from lists of known and predicted crystals by earlier calculations and learned potentials' estimates, so one may have been missed. Unmeasured cells that seem to be only the host with a little of the guest weren't counted.", "No charge more positive than +3 was calculated, though it may reach one, so a level may be missing, and the formation energy too high."], "on HSE06": ["Our DFT code then relaxed the perfect cell and ten of the defect's structures in HSE06, on the same lattice. The perfect cell's atoms moved by up to 0.01 Å, which gained 0.01 eV, and the defect's structures were given the same moves beforehand. That narrowed the gap by 0.04 eV.", "At each structure's end our DFT code searched for a lower electronic state, with the net spin free. The atoms were held in that search, so it can miss a state that is lower only once they have moved. For the states that count it found none more than 0.03 eV lower.", "At a charge of −3 the defect was also relaxed from the structure and spin that it has in DD-RSH-CAM, which gave no clearly lower state that it holds tightly.", "With r²SCAN, VASP also relaxed the states that are stable or nearly so in a larger supercell, of 240 atoms whose images lie 14.4 Å apart, and corrected them likewise. That changed their energies by −0.01 eV at +3, +0.07 eV at +2, −0.02 eV at +1, −0.01 eV at 0, +0.06 eV at −1, +0.04 eV at −2 and +0.05 eV at −3. HSE06 wasn't run in that cell, and its energies at those charges are given the same changes. Any other charge takes the change of the nearest one that was repeated.", "As the Fermi level rises through the gap, the defect's charge goes from +3 to +2, then 0, then −1, then −2, then −3. (+3/+2) lies 0.26 eV above the valence-band top and 4.79 eV below the conduction-band bottom. (+2/0) lies 1.03 eV above the valence-band top and 4.01 eV below the conduction-band bottom.", "Counting from the valence-band top, the study from r²SCAN's energies, in HSE06's gap of 5.08 eV on r²SCAN's structure, has (+3/+2) at 0.64 eV; (+2/0) at 0.95 eV; (0/−1) at 2.30 eV; (−1/−2) at 3.96 eV; (−2/−3) at 4.76 eV.", "At a charge of −1, with two unpaired electrons and 82% of the atoms' spin on one Ni, it has 4 N at 1.96 to 2.07 Å, where Al had 4 N at 1.85 to 1.93 Å. At a charge of 0, with three unpaired electrons and 64% of the atoms' spin on one Ni, it has 4 N at 1.88 to 1.98 Å, where Al had 4 N at 1.85 to 1.93 Å. At a charge of −2, with one unpaired electron and 86% of the atoms' spin on one Ni, it has 4 N at 2.02 to 2.17 Å, where Al had 4 N at 1.85 to 1.93 Å, and lies 0.3 Å off the site. At a charge of −3, it has 2 N at 1.94 to 1.97 Å, where Al had 4 N at 1.85 to 1.93 Å (of which 2 N are now 2.37 to 2.40 Å away), and lies 0.6 Å off the site. At a charge of +2, with one unpaired electron and 68% of the atoms' spin on one Ni, it has 4 N at 1.87 to 1.92 Å, where Al had 4 N at 1.85 to 1.93 Å, and 2 N atoms have moved 1.2 Å off their sites, and two N have formed a bond of 1.39 Å.", "The defect's own relaxation in HSE06 gained 0.04 eV at +3, 0.02 eV at +2, 0.02 eV at +1, 0.01 eV at 0, 0.01 eV at −1, 0.02 eV at −2 and 0.02 eV at −3.", "At a charge of 0 the defect can capture an electron from the conduction-band bottom, which frees 3.21 eV. The atoms then move, by 3.1 amu^½ Å in mass-weighted distance, and give 0.81 eV to phonons, so the emission peaks at 2.39 eV. Of that relaxation, 0.32 eV is the correction for the cell's size, mostly for the ions' polarisation beyond it. The motion and its forces are only those within the cell. By the forces that set off that motion, the phonons' mean energy is 85 meV. That makes the band 0.62 eV wide at half its height in the cold, and 0.64 eV at 300 K. The two states' parabolas cross 1.8 eV up, which is the classical barrier to capture without light. Any error in HSE06's gap passes into these energies. Stiff modes rule the phonons' mean energy, and far softer ones the atoms' motion, so that Huang–Rhys factor can't be trusted. This isn't the light of a transition within Ni's own d or f shells, which wasn't calculated. This hybrid's light, as it's calculated here, wasn't checked against measurement.", "Where Ni has a partly filled d or f shell, its levels are less sure, since its starting structures and spins come from semilocal functionals, and a hybrid too can misplace such a shell. That near the valence-band top, and at so high a charge, (+3/+2) may not lie in the gap at all, given the error of the correction for the cell's size. That near the conduction-band bottom, and at so high a charge, (−2/−3) may not lie in the gap at all, given the error of the correction for the cell's size.", "In the study in r²SCAN, the last electron at a charge of −3 is bound hardly more deeply, if at all, than one that traps itself in the perfect crystal, which gains perhaps 0.32 eV with its self-interaction avoided. So it may belong or pass to the host, and that charge may not be stable. HSE06 often makes so wide a gap too narrow, by a few tenths of an eV or, in the widest, by over 2 eV, so levels may lie further from one edge or both than is given, and one just inside the true gap may be missed."], "on DD-RSH-CAM": ["Our DFT code then relaxed the perfect cell and ten of the defect's structures in DD-RSH-CAM, on the same lattice. The perfect cell's atoms hardly moved. The valence-band top and the gap of 5.89 eV are DD-RSH-CAM's by our DFT code for the crystal's own cell, whose atoms were relaxed likewise, but on a k-mesh and with its symmetry kept. That hardly changed the gap. DD-RSH-CAM's share of exact exchange falls from 100% at short range to 23% at long range, which is the inverse of the crystal's electronic permittivity, and is half way between at 0.3 Å.", "At each structure's end our DFT code searched for a lower electronic state, with the net spin free. The atoms were held in that search, so it can miss a state that is lower only once they have moved. At a charge of −3 the state that counts is that search's, with opposed moments and no net spin, and lies 0.50 eV below the state with no net spin from which the search began, which is part of its gain on relaxing.", "At a charge of −3 the defect was also relaxed from the structure and spin that it has in HSE06, which gave no clearly lower state that it holds tightly.", "With r²SCAN, VASP also relaxed the states that are stable or nearly so in a larger supercell, of 240 atoms whose images lie 14.4 Å apart, and corrected them likewise. That changed their energies by −0.01 eV at +3, +0.07 eV at +2, −0.02 eV at +1, −0.01 eV at 0, +0.06 eV at −1, +0.04 eV at −2 and +0.05 eV at −3. DD-RSH-CAM wasn't run in that cell, and its energies at those charges are given the same changes. Any other charge takes the change of the nearest one that was repeated.", "As the Fermi level rises through the gap, the defect's charge goes from +3 to +2, then 0, then −1, then −2. (+3/+2) lies 0.13 eV above the valence-band top and 5.76 eV below the conduction-band bottom. (+2/0) lies 1.73 eV above the valence-band top and 4.16 eV below the conduction-band bottom. It takes more than one electron at once (negative U), and there the charge +1 lies 1.19 eV higher. (0/−1) lies 1.89 eV above the valence-band top and 4.00 eV below the conduction-band bottom. (−1/−2) lies 5.32 eV above the valence-band top and 0.57 eV below the conduction-band bottom.", "Counting from the valence-band top, the study from r²SCAN's energies, in HSE06's gap of 5.1 eV, has (+3/+2) at 0.64 eV; (+2/0) at 0.95 eV; (0/−1) at 2.30 eV; (−1/−2) at 3.96 eV; (−2/−3) at 4.76 eV. That puts (+3/+2) 4.45 eV, (+2/0) 4.14 eV, (0/−1) 2.79 eV, (−1/−2) 1.12 eV and (−2/−3) 0.32 eV below HSE06's conduction-band bottom.", "At a charge of −1, with two unpaired electrons and 91% of the atoms' spin on one Ni, it has 4 N at 1.98 to 2.09 Å, where Al had 4 N at 1.85 to 1.93 Å. At a charge of 0, with three unpaired electrons and 76% of the atoms' spin on one Ni, it has 4 N at 1.88 to 1.97 Å, where Al had 4 N at 1.85 to 1.93 Å. At a charge of −2, with one unpaired electron and 72% of the atoms' spin on one Ni, it has 4 N at 2.02 to 2.11 Å, where Al had 4 N at 1.85 to 1.93 Å, and lies 0.3 Å off the site. At a charge of +2, with one unpaired electron and 67% of the atoms' spin on one Ni, it has 4 N at 1.92 to 1.99 Å, where Al had 4 N at 1.85 to 1.93 Å, and 2 N atoms have moved 1.2 Å off their sites, and two N have formed a bond of 1.39 Å. At a charge of +3, with two unpaired electrons and 65% of the atoms' spin on one Ni, it has 4 N at 1.81 to 1.92 Å, where Al had 4 N at 1.85 to 1.93 Å, and 2 N atoms have moved 1.2 Å off their sites, and two N have formed a bond of 1.37 Å.", "The defect's own relaxation in DD-RSH-CAM gained 0.06 eV at +3, 0.15 eV at +2, 0.31 eV at +1, 0.03 eV at 0, 0.04 eV at −1, 0.12 eV at −2 and 0.60 eV at −3.", "At a charge of 0 the defect can capture an electron from the conduction-band bottom, which frees 4.00 eV. The atoms then move, by 3.2 amu^½ Å in mass-weighted distance, and give 1.05 eV to phonons, so the emission peaks at 2.95 eV. Of that relaxation, 0.33 eV is the correction for the cell's size, mostly for the ions' polarisation beyond it. The motion and its forces are only those within the cell. By the forces that set off that motion, the phonons' mean energy is 83 meV, and so the Huang–Rhys factor is 13. That makes the band 0.69 eV wide at half its height in the cold, and 0.72 eV at 300 K. The two states' parabolas cross 2.1 eV up, which is the classical barrier to capture without light. Any error in DD-RSH-CAM's gap passes into these energies. Stiff modes rule the phonons' mean energy, so the Huang–Rhys factor is a lower bound. This isn't the light of a transition within Ni's own d or f shells, which wasn't calculated. This hybrid's light, as it's calculated here, wasn't checked against measurement.", "Where Ni has a partly filled d or f shell, its levels are less sure, since its starting structures and spins come from semilocal functionals, and a hybrid too can misplace such a shell. That near the valence-band top, and at so high a charge, (+3/+2) may not lie in the gap at all, given the error of the correction for the cell's size.", "The search can miss holes that are trapped on separate anions, and the hybrid was given a further start for them only where its notes say so, on one choice of atoms. So a state with several holes may lie lower than any here, by some tenths of an eV or more, which would move or add levels on the valence band's side."]}, "run_times": ["HSE06 single point, with a search for lower states, in our DFT code, 2 runs (96 atoms): 156 to 916 s each on 8 vCPUs (AMD EPYC, Intel Xeon).", "HSE06 relaxation, with a search for lower states, in our DFT code, 11 runs (96 atoms): 151 to 2,396 s each on 8 vCPUs (AMD EPYC, Intel Xeon).", "HSE06 band edges of the host in our DFT code (16 atoms): 18 s on 16 vCPUs (AMD EPYC).", "HSE06 relaxation of the host's own cell in our DFT code (16 atoms): 50 s on 8 vCPUs (AMD EPYC).", "HSE06 band edges of the host in our DFT code (16 atoms): 128 s on 8 vCPUs (Intel Xeon).", "DD-RSH-CAM single point, with a search for lower states, in our DFT code, 2 runs (96 atoms): 243 to 2,719 s each on 8 vCPUs (AMD EPYC, Intel Xeon).", "DD-RSH-CAM relaxation, with a search for lower states, in our DFT code, 11 runs (96 atoms): 151 to 11,782 s each on 8 vCPUs (AMD EPYC, Intel Xeon).", "DD-RSH-CAM band edges of the host in our DFT code (16 atoms): 27 s on 16 vCPUs (AMD EPYC).", "DD-RSH-CAM relaxation of the host's own cell in our DFT code (16 atoms): 93 s on 8 vCPUs (AMD EPYC).", "DD-RSH-CAM band edges of the host in our DFT code (16 atoms): 83 s on 8 vCPUs (AMD EPYC).", "HSE06 single point of a reference in our DFT code, 2 runs (1 atoms): 12 to 205 s each on 8 vCPUs (AMD EPYC, Intel Xeon).", "r²SCAN single point, with a search for lower states, in our DFT code, 7 runs (96 atoms): 30 to 152 s each on 8 vCPUs (AMD EPYC, Intel Xeon).", "r²SCAN single point of a reference in our DFT code, 2 runs (1 atoms): 3 to 12 s each on 8 vCPUs (AMD EPYC, Intel Xeon).", "G₀W₀ of the host in our DFT code (16 atoms): 20 s on 16 vCPUs (AMD EPYC).", "G₀W₀ of a doped supercell in our DFT code (96 atoms): 51 s on 16 vCPUs (AMD EPYC)."]}